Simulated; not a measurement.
{"formula": "Ga3AlO6", "space_group": "P-1", "property": "point defect", "of": {"defect": "Si on Ga's site", "site": ["Ga", "2i", 0.1054, 0.1787, 0.7049]}, "method": {"name": "r²SCAN supercell at one k-point, searched from several starting structures in PBEsol, corrected for its size, and set against HSE06's band edges", "program": "VASP 6.6.1, with our DFT code for the band edges and the permittivity, and pydefect 0.10.1 for the correction", "known_error": "Twenty donors' levels were 0.15 eV from measured ones on average, but the seven deeper than 0.1 eV were 0.4 off and the worst 1.4; formation energies were 0.5 eV off for Schottky and Frenkel pairs, nearly all in halides, and a like calculation of neutral oxygen vacancies was 0.8 eV off."}, "notes": ["The remaining notes are on the crystal's structure and ground state.", "The gap in r²SCAN is typically 20 to 30% too narrow, by our tests."], "caution": "Some of these results are doubtful; see the notes after them.", "values": {"host_band_gap_eV": 4.63, "stable_charges": [1, 0], "transition_levels": [{"charges": "+1/0", "above_valence_band_eV": 4.59, "below_conduction_band_eV": 0.04, "kind": "shallow donor"}], "formation_energy_with_fermi_level_at_valence_band_top_eV": {"+1": -3.14, "0": 1.45}, "formation_energy_with_fermi_level_in_mid_gap_eV": -0.83, "growth_for_these_energies": {"favours_the_defect": "most", "chemical_potentials_from_elements_at_0_K_eV": {"Si": -2.4, "Ga": -0.18}, "in_equilibrium_with": ["solid Ga₂O₃ from the Materials Project", "solid GaO from our own calculations", "solid Al₂SiO₅ from the Materials Project"]}}, "structure": {"cell": {"a": 6.001, "b": 6.244, "c": 6.498, "alpha": 71.31, "beta": 62.51, "gamma": 76.06}, "sites": [["Ga", "2i", 0.0764, 0.3186, 0.1892], ["Ga", "2i", 0.1054, 0.1787, 0.7049], ["Ga", "2i", 0.401, 0.8149, 0.2957], ["Al", "2i", 0.4206, 0.6808, 0.8207], ["O", "2i", 0.0618, 0.6551, 0.0613], ["O", "2i", 0.1294, 0.9929, 0.248], ["O", "2i", 0.2335, 0.3286, 0.3884], ["O", "2i", 0.2851, 0.6709, 0.6145], ["O", "2i", 0.3706, 0.998, 0.7633], ["O", "2i", 0.4497, 0.352, 0.9365]], "relaxed_in": "r²SCAN", "starting_structure": "an ordered model of a disordered alloy, made by putting other elements into a structure from the Materials Project or the Crystallography Open Database and relaxing it with the learned potential PET-OMat"}, "ground_state": {"method": "r²SCAN", "program": "our DFT code", "energy_above_hull_meV_per_atom": 3, "magnetic_order": "none"}, "notes_on_the_results": {"notes": ["Charges from +1 to −1 were calculated, in a supercell of 100 atoms whose images lie 10.4 Å apart. There, at one mean-value k-point, away from Γ, VASP relaxed eleven defect structures with PBEsol, and then, with r²SCAN, the best at each charge that the defect held. A relaxation stops, often at its first step in the second functional, once it is predicted to gain under 4 meV more in the first or 8 meV in the second, and that gain is counted. One that runs out of steps may have up to 50 meV left. The size correction (after Kumagai and Oba) uses a static permittivity of 9.2 to 11.9 by axis. Of three sites it is on the one that is lowest at a charge of +1, by 0.06 and 0.64 eV in PBEsol. Its other charges were started only there, and on another site its levels may differ.", "Aligned by the mean electrostatic potential, HSE06's valence-band top lies 0.87 eV below r²SCAN's, and its conduction-band bottom 0.30 eV above r²SCAN's, whose gap is 3.46 eV with the supercell's settings. Unless it is said below, a deep level stays put while those edges move, so its depth changes by that edge's shift.", "The level (+1/0) is shallow: no deeper state of its electron was found by a search that began in PBEsol, and a hydrogen-like model with a calculated band mass of 0.31 free-electron masses binds it by roughly 0.039 eV.", "At a charge of +1, it has 4 O at 1.65 Å, where Ga had 4 O at 1.83 to 1.87 Å.", "These energies put the crystal 3 meV per atom above its competing phases of other formulas, which is within the functional's error, so it is taken as level with them, which narrows the chemical potentials' range or fixes them.", "At a charge of −1 the extra electrons spread widely from each of the search's usual starting structures that settled in PBEsol, whose conduction band lies too low. So four distorted starting structures were relaxed again at a k-point where that band lies 1.01 eV higher. The lowest structure that kept those electrons localised was relaxed in r²SCAN at the usual k-point, and kept them there too.", "With the Fermi level at the valence-band top, the formation energy is 7.74 eV at a charge of −1. By these runs that charge is never stable, and in a larger cell the defect may not keep it.", "O₂ is taken as no richer than at 1000 K and 1 bar, and all else is at 0 K. With the Fermi level less than 3.14 eV above the valence-band top its energy is below zero, so it would form until it had pushed the Fermi level back.", "Only the nearest neighbours are listed, so longer bonds may be left out. HSE06 often makes so wide a gap too narrow, by a few tenths of an eV or, in the widest, by over 2 eV, so levels may lie further from one edge or both than is given, and one just inside the true gap may be missed. The edges' error also passes into the formation energies of charged states, and of those with a shallow or localised carrier."]}, "run_times": {"this_property": ["Our DFT code, r²SCAN single point (20 atoms, 48 k-points): 13 s on 4 vCPUs (AMD EPYC).", "Our DFT code, HSE06 single point with band energies (20 atoms, 3×3×3 k-mesh, bands at 2 k-points): 47 s on 16 vCPUs (AMD EPYC).", "Our DFT code, r²SCAN single point with band energies (20 atoms, 100 k-points, bands at 4 k-points): 10 s on 16 vCPUs (AMD EPYC).", "Our DFT code, r²SCAN DFPT Γ-point phonons, permittivity and Born charges with their ground state (20 atoms, 48 k-points, further k-points of its own for the field's response): 53 s on 16 vCPUs (AMD EPYC).", "pydefect, finite-size charge corrections, 11 runs: 2 to 4 s each on 4 vCPUs, summing to 26 s.", "Its runs, timed or not, include those on the perfect crystal, and any on an element, but not those behind its hull of competing phases."]}}